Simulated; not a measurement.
{"formula": "YRhAu2", "space_group": "P4/mmm", "property": "plasma frequency and Fermi velocity", "method": {"name": "r²SCAN", "program": "The DFT code and BoltzTraP2 26.3.1", "known_error": "In our tests on 28 metals, its plasma frequencies missed the measured ones by 13% in the median and were mostly too high, most of all in the magnets Fe and FeSn, at 1.7 and 2.6 times the measured."}, "notes": ["BoltzTraP2 interpolated the bands from 648 irreducible k-points. The sums over the Fermi surface are at 300 K, without spin–orbit coupling. The plasma frequency is Drude's, unscreened. All electrons are taken to have one mean free path λ, which isn't calculated. Correlations that make electrons heavier are left out."], "values": {"plasma_frequency_eV": 3.51, "rms_fermi_velocity_1e5_m_per_s": 7.78, "resistivity_times_mean_free_path_1e-16_ohm_m2": 32.7, "lowest_plasma_frequency_eV": 3.03, "highest_plasma_frequency_eV": 3.73, "resistivity_times_mean_free_path_along_best_axis_1e-16_ohm_m2": 29.2, "resistivity_times_mean_free_path_along_worst_axis_1e-16_ohm_m2": 43.3}, "structure": {"cell": {"a": 4.081, "c": 4.349}, "sites": [["Y", "1a", 0, 0, 0], ["Rh", "1c", 0.5, 0.5, 0], ["Au", "2e", 0, 0.5, 0.5]], "relaxed_in": "r²SCAN", "starting_structure": "a calculated one from the Alexandria database"}, "ground_state": {"method": "r²SCAN", "program": "dft", "energy_above_hull_meV_per_atom": 0, "magnetic_order": "none"}, "notes_on_the_results": {"notes": ["The plasma frequency is 3.73 eV in the ab plane and 3.03 along c, with a root mean square of 3.51. On their own k-mesh, these sums have 0.14 states per eV and atom at the Fermi level.", "The resistivity times λ is 29.2 × 10⁻¹⁶ Ω m² in the ab plane and 43.3 along c, with a harmonic mean of 32.7."]}, "run_times": {"this_property": ["r²SCAN single point with band energies, 5 runs (4 atoms, 588 k-points): from 8 s (bands at 270 k-points) to 15 s (bands at 648 k-points) on 4 vCPUs (AMD EPYC), summing to 53 s.", "BoltzTraP2, band interpolation and Boltzmann transport, 3 runs (4 atoms, 3 bands): from 6 s (105 irreducible k-points) to 7 s (648 irreducible k-points) on 4 vCPUs (AMD EPYC), summing to 20 s.", "Together these used 4.9 vCPU-minutes."]}}